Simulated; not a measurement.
{"formula": "RbAgCu2Cl4", "space_group": "I222", "property": "effective masses", "method": {"name": "r²SCAN+rVV10 without spin–orbit coupling or phonons, as the bare bands' conductivity masses, averaged over each edge's carriers at 300 K", "program": "The DFT code and BoltzTraP2 26.3.1", "known_error": "In our tests against HSE06 with spin–orbit coupling, r²SCAN's mean masses were 8% off for the electrons of 12 semiconductors and 13% off for the holes of nine, which were mostly too light."}, "notes": ["A carrier's mass is the harmonic mean over directions.", "The distance to the next band is the least at one k-point, among the states within 0.1 eV of the edge.", "Coordinates of k are in the reciprocal axes of the conventional cell.", "The remaining notes are on the crystal's structure and ground state.", "r²SCAN binds monovalent Cu in halides too weakly against divalent Cu and the metal, by 0.3 to 0.5 eV for each Cu atom in our tests against measurement. So it makes the real CuCl, CuBr and CuI unstable, and halides with less Cu too stable.", "r²SCAN+rVV10 puts Cu's and Ag's filled d levels too high, so such a compound's gap is typically 1 to 2 eV too narrow, and can close."], "structure": {"cell": {"a": 6.64, "b": 7.596, "c": 7.908}, "sites": [["Rb", "2a", 0, 0, 0], ["Ag", "2c", 0, 0, 0.5], ["Cu", "4j", 0, 0.5, 0.1637], ["Cl", "8k", 0.2465, 0.3214, 0.8152]], "relaxed_in": "r²SCAN+rVV10", "starting_structure": "a calculated one from the Alexandria database"}, "values": {"electron_mass_mₑ": 0.57, "electron_masses_by_direction_mₑ": {"along a": 0.45, "along b": 0.64, "along c": 0.69}, "electron_density_of_states_mass_mₑ": 0.57, "effective_density_of_conduction_states_at_300_K_per_cm3": 1.1e+19, "conduction_bottom_at": "Γ", "distance_to_the_next_conduction_band_eV": 1.31, "hole_mass_mₑ": 1.5, "hole_masses_by_direction_mₑ": {"along b": 1.1, "along c": 1.9, "along a": 1.9}, "hole_density_of_states_mass_mₑ": 1.5, "effective_density_of_valence_states_at_300_K_per_cm3": 4.7e+19, "valence_top_at": "zone-boundary point k = (0, 0, 1)", "distance_to_the_next_valence_band_eV": 0.74}, "ground_state": {"method": "r²SCAN+rVV10", "program": "dft", "energy_above_hull_meV_per_atom": 43, "magnetic_order": "none"}, "run_times": {"this_property": ["r²SCAN+rVV10 single point with band energies, 2 runs (8 atoms, 45 k-points): 10 s (bands at 31 k-points) and 31 s (bands at 51 k-points) on 4 vCPUs.", "r²SCAN+rVV10 single point with band energies, 4 runs (8 atoms, 45 k-points): from 14 s (bands at 174 k-points) to 19 s (bands at 320 k-points) on 16 vCPUs (Intel Xeon), summing to 67 s.", "BoltzTraP2, band interpolation and Boltzmann transport (8 atoms, 2 bands, 358 irreducible k-points): 11 s on 4 vCPUs (Intel Xeon).", "Together these used 21 vCPU-minutes."]}}